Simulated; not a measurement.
{"formula": "Cs3Sb2Br9", "space_group": "P-3m1", "property": "relaxed structure and formation energy", "method": {"name": "r²SCAN+rVV10", "program": "dft"}, "notes": ["A learned potential took the relaxation's first steps, and DFT finished it. No distortion of lower symmetry was looked for, except any that an order of spins or orbitals brings, so the crystal may be unstable against one.", "The values with spin–orbit coupling rest on a further run, with no atom moved. All the others leave it out.", "The hull is built from a list of measured and predicted phases of these elements, in the same method. Most of those were relaxed by a learned potential and then loosely by DFT, which in a few left the potential's cell as it was.", "A label such as Cs1 counts that element's sites, in the structure's order.", "The formation energy is relative to bcc Cs, rhombohedral Sb and solid Br₂.", "The gap of a halide in r²SCAN+rVV10 is typically 25 to 35% too narrow, by our tests.", "With spin–orbit coupling a gap in r²SCAN+rVV10 is usually too narrow, so it needn't be nearer the real one than the gap without."], "caution": "Some of these results are doubtful; see the notes after them.", "values": {"formation_energy_eV_per_atom": -1.349, "energy_above_hull_meV_per_atom": 0, "cohesive_energy_eV_per_atom": 2.87, "band_gap_eV": 2.01, "gap_is_direct": true, "least_direct_gap_eV": 2.01, "density_g_per_cm3": 4.41, "volume_Å3_per_atom": 36.65, "magnetic_order": "none", "formation_energy_with_spin_orbit_eV_per_atom": -1.342, "band_gap_with_spin_orbit_eV": 1.89, "least_direct_gap_with_spin_orbit_eV": 1.91, "dimensions_of_bonding": 3, "is_polar": false, "nearest_neighbours_Å": {"Sb–Br": 2.67, "Cs–Br": 3.9}, "neighbours": {"Cs1": "12 Br (6 at 3.91 and 6 at 3.99 Å) [CsBr₁₂ cuboctahedron]", "Cs2": "12 Br (3 at 3.90, 3 at 3.91 and 6 at 3.92 Å) [CsBr₁₂ cuboctahedron]", "Sb": "6 Br (3 at 2.67 and 3 at 2.92 Å) [SbBr₆ octahedron, angles 84 to 94°]", "Br1": "2 Sb at 2.92 Å (180° apart) and 4 Cs at 3.91 Å", "Br2": "1 Sb at 2.67 Å and 4 Cs (1 at 3.90, 2 at 3.92 and 1 at 3.99 Å)"}, "lowest_mixture_of_other_formulas": [{"formula": "Cs3SbBr6", "space_group": "P4_2/m", "share_of_atoms": 0.571, "formation_energy_eV_per_atom": -1.563, "structure_is_by_analogy": true}, {"formula": "CsSb2Br7", "space_group": "P-1", "share_of_atoms": 0.429, "formation_energy_eV_per_atom": -0.985, "structure_is_by_analogy": true}], "energy_above_that_mixture_meV_per_atom": -34}, "measured": ["Measured at an unlisted temperature: a = 7.930 Å and c = 9.716 Å (Izvestiya Akademii Nauk SSSR, Neorganicheskie Materialy 29, 410, 1993; COD 1537138). The relaxed volume is 3.0% smaller. In the measured cell, the relaxed fractional coordinates put every atom within 0.16 Å of its measured place.", "The measured optical gap is 2.52 eV, at an unstated temperature, on a precipitated powder, taken here to be of the form with space group P-3m1 (Stroyuk et al., 2025).", "The measured bulk modulus is 13.1 ± 0.7 GPa, by x-ray diffraction under pressure, on a powder (Samanta et al., arXiv:2112.13086, 2021).", "The measured slope of the bulk modulus with pressure is 6.3, by x-ray diffraction under pressure, on a powder (Samanta et al., arXiv:2112.13086, 2021).", "The measured pressure of the first change of structure is about 8 GPa, to a monoclinic P2₁/n structure, by x-ray diffraction, on a powder (Samanta et al., arXiv:2112.13086, 2021).", "Measured: band gap 2.36 eV (trigonal).", "Measured: optical gap 2.3 eV (trigonal).", "Measured: optical gap 2.3 eV (powder).", "Measured: optical gap 2.31 eV (layered vacancy-ordered perovskite, powder, UV-vis reflectance).", "Measured: optical gap 2.66 eV (powder, exciton absorption peak).", "Measured: volume 37.80 Å³/atom (diffraction)."], "structure": {"cell": {"a": 7.829, "c": 9.668}, "sites": [["Cs", "1a", 0, 0, 0], ["Cs", "2d", "1/3", "2/3", 0.3305], ["Sb", "2d", "1/3", "2/3", 0.8087], ["Br", "3e", 0.5, 0, 0], ["Br", "6i", 0.1676, 0.8324, 0.6602]], "relaxed_in": "r²SCAN+rVV10", "before_relaxation": {"source": "a guess, made by putting other elements into another crystal's structure, and relaxing or resizing it with learned potentials", "space_group": "C2/m", "cell": {"a": 13.803, "b": 7.976, "c": 9.788, "beta": 90.41}, "sites": [["Cs", "2a", 0, 0, 0], ["Cs", "4i", 0.334, 0, 0.3341], ["Sb", "4i", 0.3326, 0, 0.8129], ["Br", "2b", 0, 0.5, 0], ["Br", "4e", 0.25, 0.25, 0], ["Br", "4i", 0.1693, 0, 0.6652], ["Br", "8j", 0.0871, 0.257, 0.3365]]}}, "notes_on_the_results": {"notes": ["The crystal's relaxation began in space group C2/m with 14 atoms in the primitive cell, and ended within 0.03 Å of the higher symmetry of space group P-3m1.", "Through its 6 Br, Sb shares corners with 3 Sb (Sb–Br–Sb 180°). That count leaves out Cs.", "Another structure of this formula, one built by analogy with a form of Cs₃Sb₂I₉, in space group P6_3/mmc, lies 2 meV per atom above the crystal, which counts as a tie, and has nearly the same volume.", "The relaxed crystal is itself among the listed phases, one from the Materials Project, and the Materials Project or the COD lists a sample in its space group.", "No moments survive from a start with parallel spins.", "The band gap is direct, at Γ."], "on_the_method": {"known_error": "On compounds with a large volume per atom in our tests, it missed measured formation enthalpies by 0.06 eV per atom and volumes by 1.7% on average. Its competing phases and elements may have used any of our builds. Put on one zero, their energies agreed within 0.13 meV per atom in nine of ten, but about one magnetic run in fifty ended in another state."}}, "run_times": {"relaxation_and_ground_state": ["The learned potential PET-MAD, first guess at the structure, which DFT may not use (14 atoms): 5 s on 4 vCPUs (AMD EPYC).", "r²SCAN+rVV10 single point, 2 runs (14 atoms, 18 k-points): 13 s and 29 s (spin-polarised) on 4 vCPUs (Intel Xeon).", "r²SCAN+rVV10 relaxation, 2 runs (14 atoms): 15 s (18 k-points, 9 steps) and 20 s (90 k-points, 2 steps) on 16 vCPUs (Intel Xeon).", "r²SCAN+rVV10 single point with band energies, 2 runs (14 atoms, 18 k-points): 8 s (bands at 16 k-points) and 14 s (bands at 64 k-points) on 16 vCPUs (Intel Xeon).", "r²SCAN+rVV10+SOC single point with band energies, 2 runs (14 atoms, 18 k-points): 7 s (with a search for the band edges over many further k-points) and 22 s (bands at 11 k-points) on 16 vCPUs.", "Together these used 26 vCPU-minutes."]}}